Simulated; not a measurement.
{"formula": "Ca5Pt2Ag2", "space_group": "Cmce", "property": "Bader charges", "method": {"name": "r²SCAN, with Bader's analysis of the density", "program": "our DFT code", "known_error": "In our tests on over 100 crystals, our DFT code's and VASP's mean charges of an element differed by 0.01 e in the median, and by about 0.3 e at most, in perchlorates, where our DFT code's match a calculation with all the electrons."}, "notes": ["Sites are numbered by element in the order of the structure's list, and are given only where an element's atoms differ by 0.05 e or more.", "A Bader charge is not an oxidation state: in a salt it's usually smaller, and in an alloy it also counts how the atoms share the space.", "Our own script averages the atoms' charges, and gives any maximum of the density on a bond between two like atoms of a non-metal or metalloid to those atoms.", "Electrons between the atoms, as in an electride, count as an atom's unless the density has a maximum there.", "The values leave out spin–orbit coupling."], "structure": {"cell": {"a": 15.499, "b": 7.736, "c": 7.769}, "sites": [["Ca", "4a", 0, 0, 0], ["Ca", "16g", 0.1273, 0.1725, 0.3297], ["Pt", "8f", 0, 0.1253, 0.6264], ["Ag", "8d", 0.2103, 0, 0]], "relaxed_in": "r²SCAN", "starting_structure": "a calculated one from the Alexandria database"}, "values": {"mean_charges_e": {"Ca": 1.34, "Pt": -1.93, "Ag": -1.42}, "charges_of_unlike_sites_e": {"Ca1": 1.29, "Ca2": 1.35}, "mean_basin_volumes_Å3": {"Ca": 15.1, "Pt": 36.9, "Ag": 41.8}}, "ground_state": {"method": "r²SCAN", "program": "our DFT code", "energy_above_hull_meV_per_atom": 37, "magnetic_order": "none"}, "run_times": {"this_property": ["Our DFT code, r²SCAN single point with Bader charges (18 atoms, 200 k-points): 18 s on 16 vCPUs (AMD EPYC)."]}}